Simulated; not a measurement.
{"material": "amorphous Zr₇₇P₂₃", "nominal_atomic_percent": {"P": 23.0, "Zr": 77.0}, "how_its_cells_were_made": "The learned potential PET-MAD-S 1.6 cooled 6 melts of about 100 atoms (starting temperature 2500 to 2700 K) at 27 to 30 K/ps, with its pressure corrected to DFT's, to 45% of their starting temperature, and then to 300 K in a few ps. VASP, in r²SCAN at one k-point, without spin, then relaxed each glass's atoms and volume at 0 K. So fast a quench leaves more disorder than a real glass has, and the composition may really crystallise or unmix.", "cells": 6, "density": {"method": "The volume that VASP's r²SCAN gave after the learned potential's quench.", "known_error": "Against 31 measured amorphous metals it was 3% high on average, and its root-mean-square error in a change was 9%.", "g_per_cm3": 6.24}, "resistivity": {"method": "Calculated by the Kubo–Greenwood formula, in r²SCAN without spin, by our plane-wave PAW DFT code, at 500 eV on a shifted 3×3×3 mesh. The formula's delta function is broadened to a half-width of 0.1 eV at 1/e of its height. The cells' conductivities are averaged over the axes and then over the cells. The structure is VASP's relaxed one, with no thermal motion, so the temperature enters only by the Fermi function. Spin–orbit coupling, localisation beyond the cell, and a real sample's impurities, voids and surfaces are left out.", "known_error": "It narrowly missed our bar on 93 measured amorphous metals with under 40% of Mn, Fe and Co. It was about 10% low on average, and the root-mean-square error of the logarithm was 26% (32% among films), against 53% for one constant. By a split made afterwards, the 71 that are based on transition metals give 21% against 28%, with 83% of clearly different pairs in the right order, where our bar is 85%. All ten that measure over 300 µΩ cm came out at 0.4 to 0.7 of that. Only one of the 93 held nitrogen, and none was a boride or phosphide of an early transition metal.", "numerical_tests": "In tests on other cells, a 4×4×4 mesh moved seven resistivities by −2 to +7%. In PBEsol, 200 atoms moved three glasses' by about 1%, and raised a better conductor's by 19%. Our own sum on VASP's matrix elements agreed within 3% in three cells, in r²SCAN and PBEsol.", "cautions": ["Some of these results are doubtful; see the notes after them."], "at_300_k_microohm_cm": 188.0, "its_standard_error_over_the_cells": 2.0, "by_cell_microohm_cm": {"1": 189.0, "2": 190.0, "3": 191.0, "4": 194.0, "5": 179.0, "6": 184.0}, "at_other_broadenings_microohm_cm": {"0.05 eV": 191.0, "0.2 eV": 182.0, "0.4 eV": 175.0}, "notes_on_the_results": {"cautions": ["In cells 1, 3, 4 and 6, the program found no broadening at which the conductivity is level at 300 K.", "Among the checked alloys that were calculated at 100 to 200 µΩ cm, one constant did as well as this method (22%), so a small difference from another such alloy may not be real."]}}, "thermal_conductivity": {"method": "The electrons' part is from the same Kubo–Greenwood sums, in r²SCAN without spin, by our plane-wave PAW DFT code. The vibrations' part is by the harmonic theory of Allen and Feldman, in r²SCAN without spin, by our plane-wave PAW DFT code. That relaxed the atoms of cells 1 and 2 again, and found the force constants by perturbation theory, at 500 eV and Γ with the levels smeared by 0.2 eV. They were interpolated to 4×4×4 wavevectors, and the theory's delta function was given a standard deviation of 0.5 to 0.53 meV. The structure is frozen at every temperature. Anharmonicity and the long free paths of sound waves are left out.", "known_error": "It failed our check on 17 totals from laboratories, with a root-mean-square error of the logarithm of 44%, against 42% for a guess from one resistivity for all. Without one paper's three Fe–Sn films, whose values are indirect, those are 27 and 39%. By a split made afterwards, the seven non-magnetic ones, all bulk glasses of Zr or Pd, give 9 and 15%, but are too few to judge by. The electrons' part has the resistivity's error. In five non-magnetic glasses the vibrations' part was 0.4 to 0.8 of what the measured total leaves after the Wiedemann–Franz law. Only room temperature was compared.", "total_at_300_k_w_per_m_k": 4.45, "electrons_part_at_300_k_w_per_m_k": 3.92, "their_lorenz_number_v2_per_k2": 2.45e-08, "vibrations_part_at_300_k_w_per_m_k": 0.53, "total_by_temperature_w_per_m_k": {"100 K": 1.73, "150 K": 2.43, "200 K": 3.11, "250 K": 3.78, "300 K": 4.45, "400 K": 5.79, "500 K": 7.16, "600 K": 8.54}}, "thermopower": {"method": "The same Kubo–Greenwood sums, in r²SCAN without spin, by our plane-wave PAW DFT code.", "known_error": "It isn't converged in the mesh or the broadening, and halving or doubling that flipped its sign in about a third of 270 alloys. In three papers' nine glasses, eight of them based on Ca or Ga, its sign was right, and its root-mean-square error was 4 µV/K, against 6 for guessing zero. It didn't follow their changes with composition.", "at_300_k_microvolt_per_k": 1.0, "its_standard_error_over_the_cells": 1.0, "at_other_broadenings_microvolt_per_k": {"0.05 eV": -1.1, "0.2 eV": 1.5}}, "density_of_states": {"method": "Our sums over the same levels, in r²SCAN without spin, by our plane-wave PAW DFT code, each broadened by exp(−x²/s²) with s = 0.15 eV, and counting both spins.", "known_error": "It wasn't checked against measurements. A measured Sommerfeld coefficient is larger than the bare one, by the electrons' coupling to vibrations and spins.", "at_the_fermi_level_per_ev_and_atom": 0.84, "bare_sommerfeld_coefficient_mj_per_k2_and_mole_of_atoms": 2.0, "by_depth_below_the_fermi_level_per_ev_and_atom": {"0.5 eV": 1.03, "1 eV": 1.08, "1.5 eV": 1.01, "2 eV": 0.81, "2.5 eV": 0.3, "3 eV": 0.17, "3.5 eV": 0.53, "4 eV": 0.73, "4.5 eV": 0.57, "5 eV": 0.57, "5.5 eV": 0.29, "6 eV": 0.0, "6.5 eV": 0.0, "7 eV": 0.0, "7.5 eV": 0.0, "8 eV": 0.0}}, "thermodynamics": {"method": "Our harmonic sums over the modes of cells 1 and 2, in r²SCAN without spin, by our plane-wave PAW DFT code, at constant volume and with no part for electrons or spins.", "known_error": "They weren't checked against measurements. They leave out anharmonicity, expansion, the glass transition and the configurational entropy.", "heat_capacity_j_per_g_k": {"100 K": 0.2, "150 K": 0.252, "200 K": 0.278, "250 K": 0.293, "300 K": 0.301, "400 K": 0.31, "500 K": 0.314, "600 K": 0.317}, "vibrational_entropy_at_300_k_j_per_k_and_mole_of_atoms": 33.7, "zero_point_energy_mev_per_atom": 32.3}, "run_times": ["r²SCAN ground state and Kubo–Greenwood sums in our DFT code, 6 runs (97 to 103 atoms): 218 to 310 s each on 16 vCPUs (AMD EPYC).", "r²SCAN relaxation, perturbation theory and Allen–Feldman sums in our DFT code, 2 runs (97 to 103 atoms): 2,836 to 2,884 s each on 16 vCPUs (AMD EPYC)."]}